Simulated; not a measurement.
{"series": "Exchange of X in MoX4 with NH3, in the gas", "what_changes": "the ligand X", "about": "These values are gathered from the members' own records, and the series may have further members that aren't given here. A pair of members is compared in the methods that have both. The methods disagree on it if two put it in opposite orders, each by more than any stated margin, and it's otherwise too close to tell if one is within that margin. Signs are counted likewise. A percentage is null where the mean size is within the margin. Agreement between methods doesn't show that they're right.", "quantities": [{"quantity": "the reaction's enthalpy at 298 K, in kJ/mol", "methods_and_checks": ["Single points, in Gaussian bases, on PBE0-D3(BJ) structures, with shared vibrational and spin–orbit terms. CCSD(T) is in a triple-zeta basis, with MP2's correction to quadruple zeta. A member may never have been made. The check that follows covers only the members that are marked as within it. On 30 measured exchange enthalpies (nearly all the mean, per ligand, of replacing all of a centre's halides, methyls or hydrides with HF or water), ωB97M-V is off by a mean of 5 kJ/mol (11%), and passes the marks that were set beforehand."], "members": [{"member": "MoF4 (X = F)", "ωB97M-V": 37.8, "PBE0-D3(BJ)": 33.3, "r²SCAN-D4": 40.8, "ωB97M(2)": 37.9, "CCSD(T)": 26.7}, {"member": "MoCl4 (X = Cl)", "ωB97M-V": 42.1, "PBE0-D3(BJ)": 47.9, "r²SCAN-D4": 52.0, "ωB97M(2)": 44.9, "CCSD(T)": 40.3}, {"member": "MoBr4 (X = Br)", "ωB97M-V": 48.3, "PBE0-D3(BJ)": 58.0, "r²SCAN-D4": 60.8, "ωB97M(2)": 58.9, "CCSD(T)": 52.0}, {"member": "MoI4 (X = I)", "ωB97M-V": 48.5, "PBE0-D3(BJ)": 63.9, "r²SCAN-D4": 64.6, "ωB97M(2)": 69.4, "CCSD(T)": 61.5}, {"member": "Mo(NMe2)4 (X = NMe2, dimethylamido)", "ωB97M-V": 19.6, "PBE0-D3(BJ)": 22.3, "r²SCAN-D4": 23.6, "ωB97M(2)": 24.4, "CCSD(T)": 25.8}], "agreement": {"margin": 4.0, "all methods": {"on_each_member's_sign": {"agree": 5, "disagree": 0}, "on_each_pair's_order": {"agree": 8, "disagree": 0, "too_close_to_tell": 2}}, "PBE0-D3(BJ) against ωB97M-V": {"on_each_member's_sign": {"agree": 5, "disagree": 0}, "on_each_pair's_order": {"agree": 9, "disagree": 0, "too_close_to_tell": 1}, "mean_difference": 5.82, "mean_absolute_difference_as_percent_of_the_mean_size": 19.4, "mean_absolute_difference_in_changes_between_members_as_percent_of_their_mean_size": 68.5}, "r²SCAN-D4 against ωB97M-V": {"on_each_member's_sign": {"agree": 5, "disagree": 0}, "on_each_pair's_order": {"agree": 9, "disagree": 0, "too_close_to_tell": 1}, "mean_difference": 9.1, "mean_absolute_difference_as_percent_of_the_mean_size": 23.2, "mean_absolute_difference_in_changes_between_members_as_percent_of_their_mean_size": 50.8}, "ωB97M(2) against ωB97M-V": {"on_each_member's_sign": {"agree": 5, "disagree": 0}, "on_each_pair's_order": {"agree": 9, "disagree": 0, "too_close_to_tell": 1}, "mean_difference": 7.84, "mean_absolute_difference_as_percent_of_the_mean_size": 20.0, "mean_absolute_difference_in_changes_between_members_as_percent_of_their_mean_size": 72.3}, "CCSD(T) against ωB97M-V": {"on_each_member's_sign": {"agree": 5, "disagree": 0}, "on_each_pair's_order": {"agree": 8, "disagree": 0, "too_close_to_tell": 2}, "mean_difference": 2.0, "mean_absolute_difference_as_percent_of_the_mean_size": 18.2, "mean_absolute_difference_in_changes_between_members_as_percent_of_their_mean_size": 82.3}}}, {"quantity": "the saddle point's enthalpy over the separate reactants at 298 K, in kJ/mol", "methods_and_checks": ["Single points, in Gaussian bases, on PBE0-D3(BJ) structures, with shared vibrational and spin–orbit terms. CCSD(T) is in a triple-zeta basis, with MP2's correction to quadruple zeta. A member may never have been made. The check that follows covers only the members that are marked as within it. A check on 9 measured activation energies (of β-hydride elimination from alkyls of B, Al and Ga, and of the decay of SiH4, Si2H6 and GeH4) missed its marks, as only 5 gave a saddle in PBE0. With ωB97M-V added for such saddles, 9 of the same cases give one, and ωB97M-V is off by a mean of 10 kJ/mol (6.3%), and most on Si2H6, whose saddle lies under its products. Its changes between like molecules are 83% off, and too few are clear for a verdict. Any complex of the two reactants isn't calculated here. Where a Lewis acid meets a base such as NH3 or H2O, the barrier from their complex can be higher by 100 kJ/mol or more."], "members": [{"member": "MoF4 (X = F)", "note": "In enthalpy the saddle lies below the separate products, so parting those takes more than this barrier.", "ωB97M-V": 20.7, "PBE0-D3(BJ)": 13.3, "r²SCAN-D4": 16.8, "ωB97M(2)": 21.9, "CCSD(T)": 12.9}, {"member": "MoCl4 (X = Cl)", "ωB97M-V": 50.9, "PBE0-D3(BJ)": 48.4, "r²SCAN-D4": 50.1, "ωB97M(2)": 53.0, "CCSD(T)": 50.6}, {"member": "MoBr4 (X = Br)", "ωB97M-V": 62.0, "PBE0-D3(BJ)": 60.6, "r²SCAN-D4": 63.5, "ωB97M(2)": 68.9, "CCSD(T)": 62.9}, {"member": "MoI4 (X = I)", "ωB97M-V": 74.8, "PBE0-D3(BJ)": 62.1, "r²SCAN-D4": 58.7, "ωB97M(2)": 86.1, "CCSD(T)": 77.4}, {"member": "Mo(NMe2)4 (X = NMe2, dimethylamido)", "ωB97M-V": 51.8, "PBE0-D3(BJ)": 50.5, "r²SCAN-D4": 48.4, "ωB97M(2)": 47.8, "CCSD(T)": 44.8}], "agreement": {"margin": 4.0, "all methods": {"on_each_member's_sign": {"agree": 5, "disagree": 0}, "on_each_pair's_order": {"agree": 8, "disagree": 1, "too_close_to_tell": 1}}, "PBE0-D3(BJ) against ωB97M-V": {"on_each_member's_sign": {"agree": 5, "disagree": 0}, "on_each_pair's_order": {"agree": 8, "disagree": 0, "too_close_to_tell": 2}, "mean_difference": -5.06, "mean_absolute_difference_as_percent_of_the_mean_size": 9.7, "mean_absolute_difference_in_changes_between_members_as_percent_of_their_mean_size": 24.1}, "r²SCAN-D4 against ωB97M-V": {"on_each_member's_sign": {"agree": 5, "disagree": 0}, "on_each_pair's_order": {"agree": 8, "disagree": 1, "too_close_to_tell": 1}, "mean_difference": -4.54, "mean_absolute_difference_as_percent_of_the_mean_size": 9.9, "mean_absolute_difference_in_changes_between_members_as_percent_of_their_mean_size": 32.1}, "ωB97M(2) against ωB97M-V": {"on_each_member's_sign": {"agree": 5, "disagree": 0}, "on_each_pair's_order": {"agree": 9, "disagree": 0, "too_close_to_tell": 1}, "mean_difference": 3.5, "mean_absolute_difference_as_percent_of_the_mean_size": 9.8, "mean_absolute_difference_in_changes_between_members_as_percent_of_their_mean_size": 30.4}, "CCSD(T) against ωB97M-V": {"on_each_member's_sign": {"agree": 5, "disagree": 0}, "on_each_pair's_order": {"agree": 9, "disagree": 0, "too_close_to_tell": 1}, "mean_difference": -2.32, "mean_absolute_difference_as_percent_of_the_mean_size": 7.1, "mean_absolute_difference_in_changes_between_members_as_percent_of_their_mean_size": 24.1}}}]}